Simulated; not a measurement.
{"formula": "Ti3Au2Ga", "space_group": "P4/mmm", "property": "optical response and colour of a metal", "method": {"name": "r²SCAN", "program": "dft", "known_error": "In our tests on 21 metals, its reflectance near 633 nm missed the measured one by 4 percentage points in the median, but by 19 to 28 in copper, TiN and AuAl₂, and in an earlier test by 38 in VN."}, "notes": ["The spectrum is that of independent particles, without local fields or spin–orbit coupling. The free electrons' damping isn't calculated, but taken as 0.1 eV. The transitions between bands are smeared by 0.1 eV, and their lifetimes, which would smooth peaks and dips, are left out.", "A reflectance is a flat surface's at normal incidence, and the colour is that of its mirror reflection in daylight. They and ε are means over polarisations. The film is free-standing and has that mean ε, and the sunlight is AM1.5G. The sphere is far smaller than the wavelength, and a value for a range is a mean over photon energy.", "r²SCAN puts the filled d bands of Au too high, so any transitions from them begin too low, in a true metal by some tenths of an eV. These are the figures of the magnetic order that is given, and can change much with that order. The plasma energy and colour can be far off if the moments are false.", "The lowest plasmon is taken as the first energy at which ε₁ rises through zero with an ε₂ under 2, or under 5 if that zero is sharp. The strongest peak of energy loss can lie far higher. Over 8 eV ε₁ often grazes zero, so the plasmon can be many eV wide, and another zero could have counted. Its energy hasn't been tested against measurement.", "The remaining notes are on the crystal's structure and ground state.", "r²SCAN can give a metal moments that are too large, or that the real one lacks, and can choose the wrong order."], "caution": "The crystal's structure or ground state is in some doubt; see the notes after the results.", "structure": {"cell": {"a": 2.898, "c": 11.777}, "sites": [["Ti", "1a", 0, 0, 0], ["Ti", "2g", 0, 0, 0.3393], ["Au", "2h", 0.5, 0.5, 0.1691], ["Ga", "1d", 0.5, 0.5, 0.5]], "relaxed_in": "r²SCAN", "starting_structure": "a calculated one from the Alexandria database"}, "values": {"unscreened_plasma_energy_of_free_electrons_eV": 4.75, "least_unscreened_plasma_energy_over_polarisations_eV": 3.14, "polarisation_of_plasmon_and_onset": "across c", "lowest_plasmon_eV": 12.91, "interband_onset_eV": null, "reflectance_percent": {"450 nm": 49, "550 nm": 49, "633 nm": 49, "650 nm": 50}, "permittivity_at_633_nm": {"ε1": 0.89, "ε2": 16}, "interband_ε2": {"0.5 eV": 52, "0.75 eV": 41, "1 eV": 27, "1.25 eV": 23, "1.5 eV": 20, "2 eV": 16, "3 eV": 11, "5 eV": 11}, "colour_CIELAB": {"L*": 76, "a*": -1, "b*": 0, "C*": 1}, "sunlight_absorbed_by_an_opaque_piece_percent": 43, "daylight_through_a_10_nm_film_percent": 26, "width_of_hyperbolic_range_eV": 0.0, "absorption_of_a_small_sphere_in_water_um2_per_um3": {"400 to 700 nm": 17, "700 to 1350 nm": 6.5}, "mean_interband_ε2_from_800_to_2500_nm": 31}, "ground_state": {"method": "r²SCAN", "program": "dft", "energy_above_hull_meV_per_atom": 31, "magnetic_order": "ferrimagnetic", "kind_of_order_is_decided_in_this_method": false}, "notes_on_the_results": {"notes": ["The free electrons' plasma energy is 4.75 eV (5.4 across c and 3.1 along c). The plasmon is given for light polarised across c, where the crystal conducts best. That polarisation's ε₁ first rises through zero at 1.78 eV, but with an ε₂ of 18 that is too damped to count as a plasmon. The lowest zero that is sharp, or has little loss, is the plasmon at 12.91 eV.", "Up to 8 eV, the mean ε₂ of the transitions between bands has a local peak of 14 at 5.6 eV. For light polarised across c, the ε₂ of the transitions between bands is already over 1 at 0.3 eV, the lowest energy that is looked at, so no onset is given. A clear window, in which it stays under 1 just above the plasmon, is looked for only where the plasmon lies under 5 eV.", "At 633 nm, by axis, ε is 2.1 + 18i across c and −1.5 + 13i along c.", "The absorption of a small sphere of it in water has no strong, clear peak between 0.5 and 5 eV, but rises to 36 μm² per μm³ by 5 eV. The sphere's plasmon needs ε₁ near −3.5 and a small ε₂.", "From 2.39 eV to 3.93 eV, ε₁ is negative for one polarisation and positive for another, and that is the widest of several such stretches. But to count as hyperbolic it has to be larger in size than ε₂ in both, and no such range is 0.05 eV wide. Within that stretch it comes nearest at 2.92 eV, where ε is −2.7 + 13i across c and 1.9 + 9.0i along c.", "The remaining notes are on the crystal's structure and ground state.", "The magnetic order is undecided, since the lowest states are too close to rank with confidence."]}, "run_times": {"this_property": ["r²SCAN single point with independent-particle optics (6 atoms, 1,152 k-points, 92 bands, k·p interpolation between the k-points, spin-polarised): 2.3 min on 4 vCPUs (AMD EPYC)."]}}